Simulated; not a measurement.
{"formula": "BaSn2Te4", "space_group": "I422", "property": "Bader charges", "method": {"name": "r²SCAN+rVV10, with Bader's analysis of the density", "program": "our DFT code", "known_error": "In our tests on over 100 crystals, our DFT code's and VASP's mean charges of an element differed by 0.01 e in the median, and by about 0.3 e at most, in perchlorates, where our DFT code's match a calculation with all the electrons."}, "notes": ["A Bader charge is not an oxidation state: in a salt it's usually smaller, and in an alloy it also counts how the atoms share the space.", "Our own script averages the atoms' charges, and gives any maximum of the density on a bond between two like atoms of a non-metal or metalloid to those atoms.", "Electrons between the atoms, as in an electride, count as an atom's unless the density has a maximum there.", "The values leave out spin–orbit coupling."], "structure": {"cell": {"a": 8.498, "c": 7.31}, "sites": [["Ba", "2a", 0, 0, 0], ["Sn", "4c", 0, 0.5, 0], ["Te", "8j", 0.1895, 0.6895, 0.25]], "relaxed_in": "r²SCAN+rVV10", "starting_structure": "a calculated one from the Alexandria database"}, "values": {"mean_charges_e": {"Ba": 1.42, "Sn": 0.65, "Te": -0.68}, "mean_basin_volumes_Å3": {"Ba": 28.9, "Sn": 25.9, "Te": 44.6}}, "ground_state": {"method": "r²SCAN+rVV10", "program": "our DFT code", "energy_above_hull_meV_per_atom": 98, "magnetic_order": "none"}, "run_times": {"this_property": ["Our DFT code, r²SCAN+rVV10 single point with Bader charges (7 atoms, 7×7×7 k-mesh): 28 s on 4 vCPUs (AMD EPYC)."]}}